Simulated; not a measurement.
{"formula": "CdZn4Te4S", "space_group": "Imm2", "property": "infrared spectrum", "method": {"name": "r²SCAN+rVV10, from the harmonic vibrations at Γ and the Born charges, with the response to a field in r²SCAN", "program": "dft", "known_error": "In our tests of r²SCAN on 200 measured infrared and Raman lines of 41 crystals, half of the frequencies were within 1.6% and nine in ten within 7%, soft ones worst, but no intensity was compared with a measurement."}, "notes": ["By symmetry, the optical modes are 4A2, seen in Raman spectra alone; and 9A1 + 5B1 + 9B2, seen in both Raman and infrared spectra.", "Only a few kinds of bond are examined in naming a mode's motion, so it may also stretch others.", "The lines are at their harmonic, transverse frequencies. Stability away from Γ wasn't calculated. Intensities are areas, averaged over directions and for a mole of the formula as it's written. A relative one has the largest as 100, and is null where symmetry forbids the line. Brackets give the direction of the field that is absorbed. Only the main shares of the kinetic energy are given.", "The values leave out spin–orbit coupling.", "The remaining notes are on the crystal's structure and ground state.", "The gap in r²SCAN+rVV10 is typically 20 to 30% too narrow, by our tests.", "With spin–orbit coupling a gap in r²SCAN+rVV10 is usually too narrow, so it needn't be nearer the real one than the gap without."], "values": {"infrared_active_lines": 23, "strongest_line_cm-1": 181, "its_intensity_km_per_mol": 376, "total_intensity_km_per_mol": 1830, "highest_polar_longitudinal_frequency_cm-1": 319, "lines": [{"frequency_cm-1": 42, "symmetry": "A2", "relative_intensity": null, "raman_active": true, "kinetic_energy": "Te 64%, Zn 36%"}, {"frequency_cm-1": 45, "symmetry": "B1 (∥ a)", "relative_intensity": 0, "raman_active": true, "kinetic_energy": "Cd 37%, Te 34%, Zn 22%"}, {"frequency_cm-1": 55, "symmetry": "B1 (∥ a)", "relative_intensity": 0, "raman_active": true, "kinetic_energy": "Cd 37%, Te 34%, Zn 25%"}, {"frequency_cm-1": 55, "symmetry": "A2", "relative_intensity": null, "raman_active": true, "kinetic_energy": "Te 55%, Zn 45%"}, {"frequency_cm-1": 62, "symmetry": "B2 (∥ b)", "relative_intensity": 0, "raman_active": true, "kinetic_energy": "Te 51%, Zn 36%"}, {"frequency_cm-1": 62, "symmetry": "A1 (∥ c)", "relative_intensity": 0, "raman_active": true, "kinetic_energy": "Te 38%, Cd 35%, Zn 24%"}, {"frequency_cm-1": 69, "symmetry": "B2 (∥ b)", "relative_intensity": 0, "raman_active": true, "kinetic_energy": "Te 35%, Zn 33%, Cd 30%"}, {"frequency_cm-1": 72, "symmetry": "A1 (∥ c)", "relative_intensity": 0, "raman_active": true, "kinetic_energy": "Te 51%, Zn 47%"}, {"frequency_cm-1": 104, "symmetry": "A1 (∥ c)", "relative_intensity": 0, "raman_active": true, "kinetic_energy": "Te 66%, Zn 32%"}, {"frequency_cm-1": 112, "symmetry": "B2 (∥ b)", "relative_intensity": 0, "raman_active": true, "kinetic_energy": "Zn 54%, Te 33%"}, {"frequency_cm-1": 141, "symmetry": "B2 (∥ b)", "relative_intensity": 10, "raman_active": true, "kinetic_energy": "Te 68%, Cd 22%"}, {"frequency_cm-1": 149, "symmetry": "A1 (∥ c)", "relative_intensity": 11, "raman_active": true, "kinetic_energy": "Te 61%, Cd 33%"}, {"frequency_cm-1": 153, "symmetry": "B2 (∥ b)", "relative_intensity": 4, "raman_active": true, "kinetic_energy": "Te 70%, Cd 17%"}, {"frequency_cm-1": 164, "symmetry": "A1 (∥ c)", "relative_intensity": 9, "raman_active": true, "kinetic_energy": "Zn 66%, Te 16%"}, {"frequency_cm-1": 169, "symmetry": "B2 (∥ b)", "relative_intensity": 20, "raman_active": true, "kinetic_energy": "Zn 81%, Te 18%"}, {"frequency_cm-1": 173, "symmetry": "A1 (∥ c)", "relative_intensity": 55, "raman_active": true, "kinetic_energy": "Zn 67%, Te 33%"}, {"frequency_cm-1": 178, "symmetry": "B2 (∥ b)", "relative_intensity": 24, "raman_active": true, "kinetic_energy": "Zn 58%, Te 41%"}, {"frequency_cm-1": 178, "symmetry": "B1 (∥ a)", "relative_intensity": 0, "raman_active": true, "kinetic_energy": "Zn 59%, Te 41%"}, {"frequency_cm-1": 179, "symmetry": "A2", "relative_intensity": null, "raman_active": true, "kinetic_energy": "Zn 55%, Te 45%"}, {"frequency_cm-1": 180, "symmetry": "A2", "relative_intensity": null, "raman_active": true, "kinetic_energy": "Zn 64%, Te 36%"}, {"frequency_cm-1": 181, "symmetry": "B1 (∥ a)", "relative_intensity": 100, "raman_active": true, "kinetic_energy": "Zn 65%, Te 34%"}, {"frequency_cm-1": 189, "symmetry": "A1 (∥ c)", "relative_intensity": 1, "raman_active": true, "kinetic_energy": "Zn 57%, Te 38%"}, {"frequency_cm-1": 190, "symmetry": "A1 (∥ c)", "relative_intensity": 19, "raman_active": true, "kinetic_energy": "Zn 58%, Te 41%"}, {"frequency_cm-1": 193, "symmetry": "B2 (∥ b)", "relative_intensity": 35, "raman_active": true, "kinetic_energy": "Zn 72%, Te 28%"}, {"frequency_cm-1": 248, "symmetry": "B1 (∥ a)", "relative_intensity": 55, "raman_active": true, "kinetic_energy": "S 86%"}, {"frequency_cm-1": 274, "symmetry": "A1 (∥ c)", "relative_intensity": 64, "raman_active": true, "kinetic_energy": "S 83%, Zn 15%", "motion": "stretches Zn–S"}, {"frequency_cm-1": 306, "symmetry": "B2 (∥ b)", "relative_intensity": 77, "raman_active": true, "kinetic_energy": "S 81%, Zn 18%", "motion": "stretches Zn–S"}]}, "structure": {"cell": {"a": 4.276, "b": 21.19, "c": 6.039}, "sites": [["Cd", "2a", 0, 0, 0], ["Zn", "4d", 0, 0.2031, 0.0543], ["Zn", "4d", 0, 0.4078, 0.0528], ["Te", "4d", 0, 0.1009, 0.3018], ["Te", "4d", 0, 0.3045, 0.3023], ["S", "2b", 0, 0.5, 0.2638]], "relaxed_in": "r²SCAN+rVV10", "starting_structure": "a calculated one, made by putting other elements into a structure from the Materials Project or the Crystallography Open Database and relaxing it with the learned potential PET-OMat"}, "ground_state": {"method": "r²SCAN+rVV10", "program": "dft", "energy_above_hull_meV_per_atom": 28, "magnetic_order": "none"}, "notes_on_the_results": {"notes": ["The Born charges, as means over directions and each element's atoms, are 2.30 for Cd, 2.01 for Zn, −1.92 for Te and −2.62 for S."]}, "run_times": {"this_property": ["r²SCAN+rVV10 finite-difference Γ-point phonons with their ground state (10 atoms, 64 k-points): 94 s on 16 vCPUs (AMD EPYC).", "r²SCAN DFPT permittivity and Born charges with their ground state (10 atoms, 64 k-points, 432-point k-mesh for the density and further k-points of its own for the field's response): 1.8 min on 16 vCPUs (AMD EPYC).", "Together these used 54 vCPU-minutes."]}}